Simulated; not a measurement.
{"formula": "TiTa3Cr8", "space_group": "P3m1", "property": "electric field gradients and quadrupole couplings", "method": {"name": "r²SCAN", "program": "dft", "known_error": "In our tests on 74 crystals, 83 quadrupole couplings of various elements lay typically 10% from the measured ones, and within 25% four times in five, though small ones can be far off."}, "notes": ["The gradients are for atoms at rest. Vzz is the tensor's principal value of largest size. A coupling is the size of eQVzz/h, for the isotope's tabulated quadrupole moment Q (Stone, IAEA, INDC(NDS)-0833, 2021). A site's number counts its element's sites in the structure's order.", "Spin–orbit coupling is left out, which can move the gradients at and beside Ta. In our tests it moved some heavy elements' by next to nothing, and Bi's in Bi₂Se₃ by over half.", "The remaining notes are on the crystal's structure and ground state.", "r²SCAN puts the magnetic metals Cr, Fe and Co too low in energy beside many of their compounds, so one that has been made can seem unstable, most of all where that element is among its competing phases."], "caution": "The crystal's structure or ground state is in some doubt; see the notes after the results.", "values": {"sites": {"Ti": {"Vzz_1e21_V_per_m2": 0.51, "asymmetry": 0.0, "Vzz_axis": "along c (towards a neighbouring Ta)", "isotope": "49Ti", "quadrupole_coupling_size_MHz": 3.02, "highest_NQR_line_MHz": 0.647}, "Ta1": {"Vzz_1e21_V_per_m2": 5.13, "asymmetry": 0.0, "isotope": "181Ta", "quadrupole_coupling_size_MHz": 393, "highest_NQR_line_MHz": 84.2}, "Ta2": {"Vzz_1e21_V_per_m2": 2.63, "asymmetry": 0.0, "isotope": "181Ta", "quadrupole_coupling_size_MHz": 202, "highest_NQR_line_MHz": 43.3}, "Ta3": {"Vzz_1e21_V_per_m2": -0.14, "asymmetry": 0.0, "isotope": "181Ta", "quadrupole_coupling_size_MHz": 10.6, "highest_NQR_line_MHz": 2.27}, "Cr1": {"Vzz_1e21_V_per_m2": -3.72, "asymmetry": 0.0, "isotope": "53Cr", "quadrupole_coupling_size_MHz": 13.5, "highest_NQR_line_MHz": 6.75}, "Cr2": {"Vzz_1e21_V_per_m2": -3.93, "asymmetry": 0.0, "isotope": "53Cr", "quadrupole_coupling_size_MHz": 14.3, "highest_NQR_line_MHz": 7.13}, "Cr3": {"Vzz_1e21_V_per_m2": 1.81, "asymmetry": 0.27, "isotope": "53Cr", "quadrupole_coupling_size_MHz": 6.57, "highest_NQR_line_MHz": 3.33}, "Cr4": {"Vzz_1e21_V_per_m2": 1.26, "asymmetry": 0.59, "isotope": "53Cr", "quadrupole_coupling_size_MHz": 4.57, "highest_NQR_line_MHz": 2.41}}}, "structure": {"cell": {"a": 4.855, "c": 7.976}, "sites": [["Ti", "1a", 0, 0, 0], ["Ta", "1a", 0, 0, 0.3776], ["Ta", "1b", "1/3", "2/3", 0.4995], ["Ta", "1b", "1/3", "2/3", 0.8803], ["Cr", "1c", "2/3", "1/3", 0.4392], ["Cr", "1c", "2/3", "1/3", 0.939], ["Cr", "3d", 0.4972, 0.5028, 0.1884], ["Cr", "3d", 0.8366, 0.1634, 0.6901]], "relaxed_in": "r²SCAN", "starting_structure": "a calculated one from the Alexandria database"}, "ground_state": {"method": "r²SCAN", "program": "dft", "energy_above_hull_meV_per_atom": 71, "magnetic_order": "none"}, "notes_on_the_results": {"notes": ["At Ta1, Ta2, Ta3, Cr1, Cr2, Cr3 and Cr4, a coarser mesh of k-points may change the gradient by up to a quarter, or by 0.04 × 10²¹ V/m² where it is small.", "The remaining notes are on the crystal's structure and ground state.", "Another structure of this formula, one built by analogy with a form of TiTa₃Fe₈, in space group R3m, lies 16 meV per atom below the crystal."]}, "run_times": {"this_property": ["r²SCAN single point with electric field gradients (12 atoms, 1,352 k-points): 38 s on 16 vCPUs (Intel Xeon).", "r²SCAN single point with electric field gradients (12 atoms, 700 k-points): 86 s on 4 vCPUs (Intel Xeon).", "Together these used 16 vCPU-minutes."]}}